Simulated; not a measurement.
{"formula": "Cu3Au", "space_group": "P6_3/mmc", "property": "Mössbauer parameters", "of": {"nucleus": "197Au"}, "method": {"name": "r²SCAN", "program": "dft", "known_error": "Those of linear gold(I) were 11 to 38% too small, and those of square-planar gold(III) up to 1.9 mm/s off, most of all where the measured one is near zero."}, "notes": ["Spin–orbit coupling is left out, which can move the gradients at and beside Au. In our tests it moved some heavy elements' by next to nothing, and Bi's in Bi₂Se₃ by over half.", "The line was fitted to shifts from −1.47 to +2.45 mm/s, so one outside that range may be further off."], "structure": {"cell": {"a": 5.286, "c": 4.303}, "sites": [["Cu", "6h", 0.839, 0.678, 0.25], ["Au", "2c", "1/3", "2/3", 0.25]], "relaxed_in": "r²SCAN", "starting_structure": "a calculated one from the Alexandria database"}, "values": {"sites": {"Au": {"isomer_shift_mm_per_s": null, "quadrupole_splitting_mm_per_s": 0.4, "Vzz_1e21_V_per_m2": 3.79, "asymmetry": 0, "Vzz_axis": "along c"}}}, "ground_state": {"method": "r²SCAN", "program": "dft", "energy_above_hull_meV_per_atom": 8, "magnetic_order": "none"}, "notes_on_the_results": {"notes": ["The parameters are for atoms at rest. Velocities are for the γ ray of 77.3 keV. The splitting has the sign of eQVzz, for the ground level's tabulated quadrupole moment Q of +547 mb (Stone, IAEA, INDC(NDS)-0833, 2021).", "At Au the isomer shift comes out as +2.75 mm/s.", "At Au, a coarser mesh of k-points changes the quadrupole splitting by 0.04 mm/s.", "By Löwdin's projections in the DFT code, Au's d orbitals hold 9.75 electrons, and dxy + dx²−y² − (dxz + dyz)/2 − dz² is −0.01, with z along the axis of Vzz. These counts move charge from anions to cations, so they compare only between sites with like neighbours, and to about 0.03 electron. A positive imbalance makes Vzz more positive, but uneven p orbitals, which aren't counted, often outweigh it.", "The isomer shift is against a source in Pt, from the density at the nucleus by a straight line that is fitted to the measured shifts of 12 sites. It misses those by nearly a fifth of their range, so the shift isn't given as a value.", "The remaining notes are on the crystal's structure and ground state.", "The crystal lies 8 meV per atom above another structure of this formula, a measured one (COD 9013496) in space group Pm-3m."]}, "run_times": {"this_property": ["r²SCAN single point with electric field gradients (8 atoms, 4,864 k-points): 22 s on 4 vCPUs (AMD EPYC).", "r²SCAN single point with electric field gradients on a coarser k-mesh as a check (8 atoms, 2,160 k-points): 23 s on 4 vCPUs (Intel Xeon).", "r²SCAN single point (8 atoms, 1,200 k-points): 93 s on 4 vCPUs (Intel Xeon).", "Together these used 9.2 vCPU-minutes."]}}